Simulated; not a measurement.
{"formula": "Sn2SeCl2", "space_group": "R-3m", "property": "spin–orbit splittings at the band edges", "method": {"name": "r²SCAN with spin–orbit coupling", "program": "dft", "known_error": "In our tests on 11 semiconductors with no atom heavier than tellurium, r²SCAN's split-off energies were typically 5% under the measured ones (in Carrier and Wei, arXiv:cond-mat/0403409), while its gaps are usually too narrow, and its spin splittings have had only one test against measurement (Sakano et al., arXiv:1205.3005)."}, "notes": ["The bands, and so the gap, were made self-consistent with spin–orbit coupling, with no atom moved.", "The crystal has an inversion, which with time reversal keeps every level twofold, so no band's spins are split.", "The remaining notes are on the crystal's structure and ground state.", "The gap in r²SCAN+rVV10 is typically 20 to 30% too narrow, by our tests."], "values": {"r²SCAN_gap_without_the_coupling_eV": 1.21, "r²SCAN_gap_with_the_coupling_eV": 1.15, "valence_top_at": "Γ", "conduction_bottom_at": "Γ", "valence_spin_splitting_meV": 0, "valence_spin_splitting_coefficient_α_eV_Å": 0, "conduction_spin_splitting_meV": 0, "conduction_spin_splitting_coefficient_α_eV_Å": 0}, "structure": {"cell": {"a": 4.228, "c": 27.593}, "sites": [["Sn", "6c", 0, 0, 0.3973], ["Se", "3a", 0, 0, 0], ["Cl", "6c", 0, 0, 0.2158]], "relaxed_in": "r²SCAN+rVV10", "starting_structure": "a calculated one from the Alexandria database"}, "ground_state": {"method": "r²SCAN+rVV10", "program": "dft", "energy_above_hull_meV_per_atom": 97, "magnetic_order": "none"}, "notes_on_the_results": {"notes": ["Without the coupling, neither edge is a threefold level that lies clear of the other bands, so no split-off energy is given."]}, "run_times": {"this_property": ["r²SCAN single point, 2 runs (5 atoms): 7 s (100 k-points) and 16 s (338 k-points) on 4 vCPUs (Intel Xeon).", "r²SCAN single point with band energies, 2 runs (5 atoms, 100 k-points): 6 s (bands at 3 k-points) and 10 s (bands at 59 k-points) on 4 vCPUs (Intel Xeon).", "r²SCAN+SOC single point with band energies (5 atoms, 100 k-points, with a search for the band edges over many further k-points): 7 s on 16 vCPUs (Intel Xeon).", "Together these used 4.5 vCPU-minutes."]}}